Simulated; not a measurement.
{"formula": "Mg3N2", "space_group": "R-3c", "property": "surface energy and band edges", "of": {"face": "(0 1 -1 2)", "termination": "Mg, with N at 0.35 Å beneath it as cut"}, "method": {"name": "r²SCAN on a slab, with HSE06 for the band edges that are marked so", "program": "dft", "known_error": "In our tests on ten faces, ionisation energies were on average 0.4 eV off in HSE06 and 0.8 in r²SCAN, and up to 1.1 and 1.7 too low (MgO), and seven faces' affinities 0.3 and 0.4 eV off on average, and up to 0.9 and 1.2; the surface energy is untested."}, "notes": ["The band edges are the crystal's own, and leave out the face's states in the gap.", "The cut breaks 13.1 Mg–N (2.09 Å) bonds per nm², for the two new faces together.", "The slab is bare and stoichiometric. A learned potential (PET-OMat) chose its cut and starting positions, from which r²SCAN relaxed it, with its middle held. A reconstruction may have been missed.", "The remaining notes are on the crystal's structure and ground state.", "The gap in r²SCAN is typically 20 to 30% too narrow, by our tests."], "caution": "The crystal's structure or ground state is in some doubt; see the notes after the results.", "structure": {"cell": {"a": 5.386, "c": 14.277}, "sites": [["Mg", "18e", 0.2988, 0, 0.25], ["N", "12c", 0, 0, 0.1449]], "relaxed_in": "r²SCAN", "starting_structure": "a calculated one from the Alexandria database", "slab": {"atoms": 50, "thickness_A": 19.5, "surface_cell": {"a": 5.39, "b": 5.68, "gamma": 90.0}}}, "values": {"surface_energy_J_per_m2": 1.39, "ionisation_energy_eV": 4.38, "electron_affinity_eV": 2.56, "ionisation_energy_hse06_eV": 4.72, "electron_affinity_hse06_eV": 2.41, "gap_at_face_eV": 1.58, "empty_surface_states_below_conduction_bottom_eV": 0.24, "tensile_surface_stress_averaged_over_directions_N_per_m": 0.6, "outer_atoms_move_out_from_slab_middle_A": {"Mg": -0.13}}, "ground_state": {"method": "r²SCAN", "program": "dft", "energy_above_hull_meV_per_atom": 56, "magnetic_order": "none"}, "notes_on_the_results": {"notes": ["The remaining notes are on the crystal's structure and ground state.", "The crystal lies 56 meV per atom above another structure of this formula, one from the Materials Project in space group Ia-3."]}, "run_times": {"this_property": ["The learned potential PET-OMat, first guess at the structure, which DFT may not use (10 atoms): 9 s on 4 vCPUs (Intel Xeon).", "The learned potential PET-OMat, screening and relaxations of candidate slabs, 3 runs (at most 128 atoms): from 63 s (1 face) to 4.0 min (13 faces) on 16 vCPUs, summing to 6.2 min.", "r²SCAN relaxation in a fixed cell, 8 runs (cell with vacuum): from 8 s (30 atoms, 9 k-points, 4 steps) to 64 s (100 atoms, 15 k-points, 4 steps) on 16 vCPUs (AMD EPYC), summing to 2.8 min.", "r²SCAN single point, 9 runs: from 7 s (10 atoms, 96 k-points) to 25 s (20 atoms, 144 k-points) on 4 vCPUs (AMD EPYC), summing to 2.0 min.", "r²SCAN single point, 7 runs (cell with vacuum): from 7 s (50 atoms, 16 k-points) to 58 s (100 atoms, 18 k-points) on 16 vCPUs (AMD EPYC), summing to 2.5 min.", "r²SCAN single point with band energies, 4 runs (cell with vacuum): from 16 s (50 atoms, 16 k-points, bands at 14 k-points) to 1.8 min (100 atoms, 18 k-points, bands at 18 k-points) on 16 vCPUs (AMD EPYC), summing to 3.4 min.", "r²SCAN single point with band energies, 2 runs (10 atoms, bands at 1 k-point): 5 s (108 k-points) and 6 s (4×4×4 k-mesh) on 4 vCPUs (AMD EPYC).", "HSE06 single point with band energies (10 atoms, 108 k-points, bands at 2 k-points): 15 s on 16 vCPUs (AMD EPYC).", "HSE06 single point, 4 runs (cell with vacuum): from 21 s (30 atoms, 9 k-points) to 97 s (60 atoms, 6 k-points) on 16 vCPUs (AMD EPYC), summing to 2.8 min.", "Together these used 4.9 vCPU-hours.", "These runs were for 4 cuts of its faces together."]}}